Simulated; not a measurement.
{"material": "amorphous SiO₂/largely crystalline HfO₂ with an oxide layer of P", "family": "dipole layers between amorphous silica and largely crystalline hafnia", "design": {"dopant": "P", "codopant": null, "share": 50}, "added_cations_1e14_per_cm2": {"P": 7.26}, "method": "Learned potentials made this structure. NEP89 quenched the two films, and PET-MAD relaxed them, and then, with every mass set to 25 u, melted the middle of the stack at 5000 K, held it at 3200 K for 4.5 ps, cooled it to 1400 K in 9 ps and then to 100 K, and relaxed it. r²SCAN at 500 eV (PAW, Γ point, dipole correction) then relaxed it for up to 12 steps, towards 0.12 eV/Å. Atoms tagged 0 stayed where the potentials put them, and those tagged 2 moved as one body. The undoped stacks' and crystalline oxides' values were calculated beforehand in the DFT code, with the same PAW files. A threshold shift is the vacuum step of a blank, which is the same stack with a layer of HfO₂, less this stack's. In trials with P alone, no chain of bonds joined the silica to the hafnia in 3 of 16 cells. The shift of such a cell is that of two separate faces with the oxide between them, and not of a bonded gate stack.", "check_against_measurements": "This method missed its check: for six elements, differences between mean shifts were 0.32 V off, where 0.25 was allowed and predicting no change gives 0.44. That supports a large change's direction, and not its size. The other quantities are unchecked. No measured shift was compared for P.", "limits": "There is no silicon channel, gate metal or fixed charge, and the layer was put at the interface by hand. The potentials have no explicit long-range electrostatics. PET-MAD's energies favour large dipoles more than r²SCAN's do, so it probably exaggerates differences between layers. The slab's free faces can set its gap. The melt's height is fixed by an assumed volume for each oxide, which the added thickness mostly repeats.", "note": "This is one small glass. Its step scatters from glass to glass by 0.6 to 1.2 V, depending on the layer, so only the mean of many is a prediction. A state's shares are as the DFT code divides it among the atoms, and another division would give other shares.", "zero_of_the_shifts": "The blank only adds HfO₂ to HfO₂, which should shift nothing, yet its vacuum step lies 0.26 ± 0.05 V from that of the stack with no layer, for an unknown cause. So the zero of these shifts is unsure by about that much, and those from the blank were mostly more negative than the measured ones.", "threshold_shift_of_all_cells_V": {"mean": -0.386, "standard_error": 0.126, "cells": 123, "mean_from_the_stack_with_no_layer": -0.117}, "r2SCAN": {"vacuum_step_hafnia_less_silica_eV": -2.198, "slab_gap_eV": 2.574, "highest_filled_state_shares": {"Si": 0.0, "O": 0.94, "Hf": 0.01, "P": 0.04}, "lowest_empty_state_shares": {"Si": 0.0, "O": 0.42, "Hf": 0.57, "P": 0.02}, "threshold_shift_V": 0.415, "largest_force_left_eV_per_angstrom": 0.102, "dopants": {"P": {"effective_coordination_number": 3.92, "oxygen_bond_angstrom": 1.538, "share_of_its_oxygens_on_Si": 0.1, "share_of_its_oxygens_on_Hf": 0.77}}, "Si_O_Si_bridges": 46, "oxygens_on_one_Si": 4, "O_O_bonds": 0}, "structure_from_the_learned_potentials": {"cell_angstrom": [10.5, 10.5, 31.0], "elements": "Si Si Si O O Si O Si O O O O O Si O Si O Si O O O Si O O Si O O O O O Si Si Si O Si Si O Si O O O O Si O Si O O O O O Si Si O O O Si Si O O O Si O O Si O O O O O O O O O O Hf O Hf Hf Hf O O Hf O O O O O O Hf Hf O Hf Hf O O Hf Hf O O Hf Hf Hf O O O Hf O Hf O Hf Hf O O O O O Hf O O Hf O O O O O O O O O O Hf O O O O O Hf O O Hf O O O Hf O O P O O P O O O P P P O O O O O O O P O P O O O O P O", "tags": "0111111110000101010111011111001000110011111001111100000000010000100101112111222211211221122121221212212121112212111211221111212112112221212222211111111111111111111111111111", "positions_angstrom": [[6.223, 4.49, 6.847], [6.018, 4.312, 9.941], [8.435, 2.599, 10.835], [4.157, 2.736, 12.704], [8.865, 7.095, 13.399], [1.33, 5.53, 10.972], [1.086, 4.899, 9.511], [9.4, 7.046, 11.865], [10.422, 5.792, 11.75], [4.187, 0.811, 6.197], [7.568, 8.087, 6.298], [6.368, 3.982, 8.375], [7.666, 4.291, 6.099], [4.699, 6.825, 13.728], [9.73, 7.758, 7.78], [4.25, 1.151, 12.347], [4.166, 2.169, 8.391], [6.461, 9.729, 12.02], [9.373, 4.705, 8.034], [7.249, 3.653, 18.28], [3.087, 0.4, 13.196], [2.698, 9.331, 13.16], [4.89, 8.663, 6.652], [1.659, 9.076, 14.45], [7.669, 8.027, 14.001], [6.024, 5.887, 10.234], [8.171, 7.06, 10.797], [7.092, 0.214, 10.964], [3.679, 10.112, 8.49], [10.27, 10.38, 7.507], [7.564, 0.266, 9.455], [9.988, 9.17, 8.521], [6.169, 7.696, 7.107], [6.127, 0.39, 8.672], [6.674, 7.337, 10.24], [3.896, 4.203, 12.002], [9.416, 6.224, 5.75], [9.2, 7.764, 6.245], [9.719, 3.486, 10.434], [2.325, 4.586, 11.831], [3.804, 8.134, 13.3], [10.278, 8.331, 11.376], [1.23, 8.426, 10.651], [8.571, 9.499, 9.198], [10.389, 3.931, 9.046], [5.9, 8.409, 11.21], [8.406, 1.639, 9.49], [7.082, 3.489, 10.848], [1.974, 6.989, 10.632], [7.653, 9.247, 12.942], [9.216, 4.729, 6.404], [3.746, 9.859, 6.87], [6.428, 7.874, 8.731], [5.076, 3.48, 6.242], [2.205, 9.547, 6.33], [0.645, 10.102, 6.174], [0.906, 2.618, 6.504], [0.977, 9.071, 9.141], [0.717, 1.18, 5.702], [4.539, 3.978, 10.521], [3.995, 2.358, 6.771], [5.842, 6.102, 6.809], [2.51, 2.918, 6.379], [4.596, 0.791, 9.153], [4.257, 0.953, 10.716], [0.59, 2.769, 8.124], [10.373, 3.712, 5.828], [2.099, 9.312, 11.663], [10.183, 8.895, 5.479], [4.155, 6.43, 15.22], [5.452, 0.169, 12.834], [4.524, 5.489, 12.821], [9.8, 4.66, 23.699], [8.537, 3.596, 14.134], [3.346, 8.886, 18.704], [7.261, 1.377, 19.416], [1.052, 0.525, 23.992], [6.3, 8.433, 25.089], [2.796, 3.186, 25.091], [6.3, 9.907, 23.7], [4.54, 5.93, 21.929], [6.365, 1.997, 21.453], [6.3, 1.934, 23.506], [2.73, 3.159, 15.631], [4.271, 8.022, 20.397], [4.548, 1.89, 25.464], [1.05, 1.895, 25.464], [1.774, 2.735, 20.208], [3.039, 1.811, 21.415], [9.8, 3.188, 25.091], [2.802, 9.91, 23.706], [9.986, 7.091, 21.392], [6.297, 3.185, 25.091], [8.293, 9.25, 17.999], [1.05, 7.143, 25.465], [9.803, 8.438, 25.093], [8.187, 10.081, 20.08], [2.8, 1.937, 23.506], [6.455, 0.758, 16.906], [4.55, 0.523, 23.991], [4.548, 5.771, 23.984], [8.054, 4.958, 19.854], [6.303, 7.183, 23.502], [4.57, 3.029, 20.805], [8.046, 1.89, 25.462], [8.346, 0.195, 15.836], [2.051, 1.647, 17.615], [0.609, 2.459, 18.727], [8.051, 7.14, 25.458], [1.049, 5.776, 23.988], [6.059, 7.142, 21.245], [1.046, 4.337, 25.518], [4.652, 0.708, 21.853], [1.202, 0.737, 21.897], [3.001, 5.233, 19.624], [4.549, 4.331, 25.512], [1.004, 6.019, 18.342], [1.108, 6.054, 21.88], [9.806, 1.939, 23.508], [2.801, 8.435, 25.091], [0.644, 4.158, 17.892], [9.322, 8.266, 19.835], [10.304, 0.252, 19.893], [4.633, 10.428, 18.416], [8.048, 4.332, 25.514], [8.046, 6.296, 21.603], [9.802, 9.91, 23.704], [6.04, 5.605, 19.841], [7.884, 0.616, 21.785], [6.299, 4.657, 23.699], [2.881, 6.64, 21.083], [9.988, 5.707, 19.883], [4.552, 7.138, 25.458], [2.799, 7.187, 23.504], [9.811, 7.189, 23.505], [8.914, 1.66, 17.51], [8.049, 5.772, 23.987], [0.654, 8.873, 21.453], [2.797, 4.659, 23.703], [8.05, 0.521, 23.991], [4.552, 9.58, 25.516], [8.049, 9.582, 25.517], [1.052, 9.585, 25.521], [4.696, 4.274, 19.124], [7.902, 8.785, 15.388], [6.858, 8.844, 20.665], [2.65, 1.83, 16.2], [6.249, 7.222, 13.916], [4.883, 2.399, 18.169], [8.863, 7.85, 18.346], [7.326, 1.328, 14.456], [10.116, 7.362, 17.609], [7.331, 3.638, 21.171], [5.094, 1.058, 17.461], [1.319, 9.836, 15.79], [8.096, 2.41, 18.562], [9.199, 3.013, 19.498], [2.175, 9.33, 16.955], [8.668, 1.884, 12.279], [1.777, 0.799, 15.381], [4.293, 7.583, 17.471], [7.872, 6.715, 18.49], [4.064, 1.054, 16.247], [3.833, 6.325, 16.708], [2.312, 6.232, 16.832], [0.945, 10.204, 20.781], [9.626, 1.256, 14.577], [4.54, 5.106, 17.275], [10.363, 9.85, 16.12], [2.293, 10.293, 20.021], [8.541, 2.153, 13.876], [1.888, 7.553, 19.439]]}, "structure_after_r2SCAN": {"cell_angstrom": [10.5, 10.5, 31.0], "elements": "Si Si Si O O Si O Si O O O O O Si O Si O Si O O O Si O O Si O O O O O Si Si Si O Si Si O Si O O O O Si O Si O O O O O Si Si O O O Si Si O O O Si O O Si O O O O O O O O O O Hf O Hf Hf Hf O O Hf O O O O O O Hf Hf O Hf Hf O O Hf Hf O O Hf Hf Hf O O O Hf O Hf O Hf Hf O O O O O Hf O O Hf O O O O O O O O O O Hf O O O O O Hf O O Hf O O O Hf O O P O O P O O O P P P O O O O O O O P O P O O O O P O", "tags": "0111111110000101010111011111001000110011111001111100000000010000100101112111222211211221122121221212212121112212111211221111212112112221212222211111111111111111111111111111", "positions_angstrom": [[6.223, 4.49, 6.847], [6.026, 4.309, 9.932], [8.443, 2.601, 10.8], [4.189, 2.701, 12.696], [8.902, 7.044, 13.36], [1.37, 5.507, 10.948], [1.105, 4.887, 9.49], [9.419, 6.985, 11.821], [10.463, 5.752, 11.729], [4.187, 0.811, 6.197], [7.568, 8.087, 6.298], [6.368, 3.982, 8.375], [7.666, 4.291, 6.099], [4.763, 6.793, 13.622], [9.73, 7.758, 7.78], [4.304, 1.116, 12.345], [4.166, 2.169, 8.391], [6.518, 9.725, 12.003], [9.373, 4.705, 8.034], [7.364, 3.622, 18.192], [3.147, 0.337, 13.174], [2.742, 9.278, 13.104], [4.89, 8.663, 6.652], [1.73, 9.008, 14.418], [7.727, 8.002, 13.939], [5.987, 5.884, 10.229], [8.18, 6.986, 10.767], [7.106, 0.234, 10.949], [3.679, 10.112, 8.49], [10.27, 10.38, 7.507], [7.568, 0.272, 9.434], [9.988, 9.17, 8.521], [6.169, 7.696, 7.107], [6.127, 0.39, 8.672], [6.684, 7.313, 10.224], [3.929, 4.156, 11.971], [9.416, 6.224, 5.75], [9.2, 7.764, 6.245], [9.73, 3.488, 10.432], [2.364, 4.563, 11.81], [3.84, 8.077, 13.203], [10.278, 8.279, 11.334], [1.233, 8.399, 10.626], [8.571, 9.499, 9.198], [10.389, 3.931, 9.046], [5.952, 8.4, 11.212], [8.403, 1.651, 9.455], [7.1, 3.502, 10.843], [2.001, 6.972, 10.616], [7.733, 9.244, 12.904], [9.216, 4.729, 6.404], [3.746, 9.859, 6.87], [6.428, 7.874, 8.731], [5.076, 3.48, 6.242], [2.205, 9.547, 6.33], [0.645, 10.102, 6.174], [0.906, 2.618, 6.504], [0.977, 9.071, 9.141], [0.717, 1.18, 5.702], [4.557, 3.92, 10.493], [3.995, 2.358, 6.771], [5.842, 6.102, 6.809], [2.51, 2.918, 6.379], [4.596, 0.791, 9.153], [4.29, 0.921, 10.724], [0.59, 2.769, 8.124], [10.373, 3.712, 5.828], [2.084, 9.292, 11.644], [10.183, 8.895, 5.479], [4.242, 6.39, 15.114], [5.519, 0.155, 12.85], [4.599, 5.441, 12.754], [9.984, 4.659, 23.595], [8.758, 3.552, 14.108], [3.48, 8.834, 18.581], [7.4, 1.359, 19.323], [1.236, 0.524, 23.888], [6.484, 8.433, 24.985], [2.98, 3.186, 24.987], [6.484, 9.906, 23.596], [4.72, 5.928, 21.835], [6.539, 1.989, 21.353], [6.484, 1.934, 23.402], [2.809, 3.111, 15.487], [4.443, 7.975, 20.259], [4.732, 1.89, 25.36], [1.234, 1.894, 25.36], [1.955, 2.705, 20.093], [3.221, 1.788, 21.299], [9.984, 3.188, 24.987], [2.986, 9.909, 23.602], [10.166, 7.075, 21.281], [6.481, 3.185, 24.987], [8.412, 9.238, 17.911], [1.234, 7.142, 25.361], [9.987, 8.437, 24.989], [8.351, 10.075, 19.987], [2.984, 1.937, 23.402], [6.561, 0.719, 16.821], [4.734, 0.523, 23.887], [4.732, 5.771, 23.88], [8.216, 4.93, 19.768], [6.487, 7.183, 23.398], [4.759, 2.998, 20.686], [8.23, 1.89, 25.358], [8.442, 0.15, 15.745], [2.189, 1.633, 17.517], [0.756, 2.422, 18.643], [8.235, 7.14, 25.354], [1.233, 5.776, 23.884], [6.221, 7.123, 21.121], [1.23, 4.337, 25.414], [4.828, 0.694, 21.758], [1.378, 0.728, 21.8], [3.198, 5.186, 19.525], [4.733, 4.331, 25.408], [1.103, 6.006, 18.209], [1.283, 6.039, 21.779], [9.99, 1.939, 23.404], [2.985, 8.435, 24.987], [0.785, 4.125, 17.822], [9.49, 8.264, 19.732], [10.489, 0.249, 19.791], [4.722, 10.398, 18.292], [8.232, 4.332, 25.41], [8.222, 6.284, 21.496], [9.986, 9.909, 23.6], [6.205, 5.561, 19.746], [8.075, 0.615, 21.688], [6.483, 4.656, 23.595], [3.058, 6.589, 20.951], [10.152, 5.688, 19.782], [4.736, 7.138, 25.354], [2.983, 7.186, 23.4], [9.995, 7.188, 23.401], [9.028, 1.634, 17.407], [8.233, 5.771, 23.883], [0.818, 8.868, 21.354], [2.981, 4.659, 23.599], [8.234, 0.521, 23.887], [4.736, 9.58, 25.412], [8.233, 9.581, 25.413], [1.236, 9.585, 25.417], [4.877, 4.234, 18.99], [7.969, 8.745, 15.336], [7.033, 8.846, 20.597], [2.751, 1.794, 16.084], [6.296, 7.225, 13.831], [4.989, 2.361, 18.047], [8.992, 7.845, 18.256], [7.424, 1.36, 14.439], [10.221, 7.35, 17.491], [7.507, 3.627, 21.106], [5.192, 1.022, 17.34], [1.403, 9.79, 15.736], [8.226, 2.388, 18.46], [9.334, 2.996, 19.387], [2.271, 9.296, 16.898], [8.696, 1.863, 12.226], [1.856, 0.747, 15.317], [4.434, 7.542, 17.354], [8.005, 6.714, 18.439], [4.173, 1.027, 16.117], [3.965, 6.284, 16.599], [2.449, 6.186, 16.752], [1.126, 10.196, 20.684], [9.725, 1.142, 14.443], [4.686, 5.068, 17.156], [10.454, 9.814, 16.091], [2.477, 10.26, 19.935], [8.662, 2.119, 13.814], [2.021, 7.501, 19.334]]}, "run_times": ["melt and quench of 2 cells with the learned potential PET-MAD, 64 runs (172 atoms): 2,562 to 6,478 s each on 4 vCPUs (AMD EPYC, Intel Xeon).", "r²SCAN relaxation, 127 runs (172 atoms): 106 to 929 s each on 16 vCPUs (AMD EPYC, Intel Xeon).", "HSE06 single point, 4 runs (172 atoms): 365 to 768 s each on 16 vCPUs (AMD EPYC, Intel Xeon)."]}